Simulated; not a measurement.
{"formula": "C6H18ClN3O7S", "space_group": "P31c", "property": "band gap", "method": {"name": "HSE06, without phonons or spin–orbit coupling, but for the values that name the coupling", "program": "dft", "known_error": "In our tests on crystals of molecules or rare-gas atoms, HSE06's gap was 2 to 4.6 eV narrower than our G₀W₀'s and 3.8 narrower than one measured band gap, though 0.3 above one edge of absorption."}, "structure": {"cell": {"a": 8.295, "c": 9.454}, "sites": [["C", "6c", 0.0001, 0.1795, 0], ["C", "6c", 0.0006, 0.8278, 0.0482], ["H", "6c", 0.0013, 0.2963, 0.556], ["H", "6c", 0, 0.8257, 0.1639], ["H", "6c", 0.0323, 0.6665, 0.3921], ["H", "6c", 0.0362, 0.3328, 0.3295], ["H", "6c", 0.1049, 0.6474, 0.5525], ["H", "6c", 0.125, 0.6641, 0.0145], ["O", "2b", "1/3", "2/3", 0.0604], ["O", "6c", 0.0049, 0.2075, 0.8522], ["O", "6c", 0.1378, 0.5631, 0.2678], ["N", "6c", -0.0019, 0.6578, -0.002], ["S", "2b", "1/3", "2/3", 0.2199], ["Cl", "2b", "1/3", "2/3", 0.6653]], "relaxed_in": "r²SCAN+rVV10", "starting_structure": "a measured one from the Crystallography Open Database"}, "values": {"band_gap_eV": 6.71, "gap_type": "indirect", "valence_top_at": "M", "conduction_bottom_at": "Γ", "least_direct_gap_eV": 6.76, "least_direct_gap_at": "Γ", "band_gap_with_spin_orbit_eV": 6.7}, "ground_state": {"method": "r²SCAN+rVV10", "program": "dft", "energy_above_hull_meV_per_atom": 119, "band_gap_eV": 5.62, "magnetic_order": "none"}, "notes_on_the_results": {"notes": ["The gap with spin–orbit coupling is HSE06's, less the 0.01 eV that the coupling takes from the gap in r²SCAN on this structure."]}, "run_times": {"this_property": ["HSE06 single point with band energies (72 atoms, 12 k-points, bands at 3 k-points): 72 s on 16 vCPUs (Intel Xeon).", "r²SCAN single point, 2 runs (72 atoms): 10 s (3×3×3 k-mesh) and 20 s (81 k-points) on 16 vCPUs (AMD EPYC).", "r²SCAN single point with band energies, 2 runs (72 atoms, 3×3×3 k-mesh): 26 s (bands at 38 k-points) and 33 s (bands at 33 k-points) on 16 vCPUs (AMD EPYC).", "r²SCAN+SOC single point with band energies (72 atoms, 3×3×3 k-mesh, with a search for the band edges over many further k-points): 98 s on 16 vCPUs (AMD EPYC).", "Together these used 69 vCPU-minutes.", "Of these, the runs added for a study of the band edges with spin–orbit coupling (methods run: r²SCAN, r²SCAN+SOC) used 50 vCPU-minutes.", "A calculation may also rest on runs that weren't added for it."]}}